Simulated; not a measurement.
{"formula": "K2TiW3O12", "space_group": "R-3m", "property": "refractive index and optical absorption", "method": {"name": "r²SCAN by independent particles, moved to HSE06's gap, without excitons, local fields, phonons or spin–orbit coupling", "program": "dft", "known_error": "In our tests on 54 crystals with direct gaps over 1.2 eV, it missed the refractive index measured below the gap by 3% on average, while Abbe numbers were about a quarter too high, and absorption near the edge was often only half the measured."}, "notes": ["If p, d or f levels of W form a band edge, spin–orbit coupling mixes them, which can brighten a weak or forbidden transition, though not one that parity forbids, and can shrink the spread between polarisations.", "The onsets share the error of HSE06's gap. In our tests on 25 oxides of early transition metals to which it gave 2 to 4 eV, HSE06 missed the measured gap, mostly an edge of absorption, by 0.4 eV on average, and was usually too wide.", "Coordinates of k are in the reciprocal axes of the conventional cell.", "The remaining notes are on the crystal's structure and ground state.", "The gap in r²SCAN is typically 20 to 30% too narrow, by our tests.", "With spin–orbit coupling a gap in r²SCAN is usually too narrow, so it needn't be nearer the real one than the gap without."], "caution": "Some of these results are doubtful; see the notes after them.", "values": {"refractive_index_at_long_wavelengths": 2.18, "electronic_permittivity": 4.75, "refractive_index_at_589_nm": 2.29, "refractive_index_at_589_nm_by_polarisation": {"across c": 2.25, "along c": 2.35}, "birefringence_at_long_wavelengths": 0.09, "birefringence_at_589_nm": 0.102, "abbe_number": 15, "onset_of_direct_absorption_at_1_per_μm_eV": 4.12, "onset_above_band_gap_eV": 0.22, "onset_of_direct_absorption_at_10_per_μm_eV": 4.59, "direct_absorption_at_589_nm_per_μm": 0, "efficiency_of_an_ideal_solar_cell_0.5_μm_thick_by_direct_absorption_percent": 0.0}, "structure": {"cell": {"a": 7.263, "c": 17.575}, "sites": [["K", "6c", 0, 0, 0.3512], ["Ti", "3a", 0, 0, 0], ["W", "9d", 0.5, 0, 0.5], ["O", "18h", 0.1231, 0.8769, 0.1887], ["O", "18h", 0.1255, 0.8745, 0.9356]], "relaxed_in": "r²SCAN", "starting_structure": "a calculated one from the Alexandria database"}, "ground_state": {"method": "r²SCAN", "program": "dft", "energy_above_hull_meV_per_atom": 26, "magnetic_order": "none"}, "notes_on_the_results": {"notes": ["Every transition is moved up by 0.96 eV, which makes the least direct gap 3.96 eV, as in HSE06. The band gap in HSE06 is 3.90 eV, and without phonons nothing is absorbed between the two.", "The transition across r²SCAN's least direct gap, at a point near k = (0.35, 0.35, 0), is forbidden or nearly so: its Kane energy 2|p|²/m is under 0.01 eV. The first transition at that point whose mean Kane energy is 1 eV or more lies 0.93 eV higher.", "Some polarisation reaches 1 per μm at 4.10 eV, and at 4.30 eV all of them do, a spread of 0.20 eV. By axis, it is first reached at 4.10 eV across c and 4.30 eV along c.", "Up to 11 eV, the mean ε₂, smoothed by 0.1 eV, has peaks of 16 at 5.0 eV, 2.5 at 8.3 eV and 2.8 at 10.0 eV.", "Spin–orbit coupling, which is left out, narrows the least direct gap by 0.14 eV, and may move the onsets by as much."]}, "run_times": {"this_property": ["HSE06 single point with band energies (18 atoms, 50 k-points, bands at 5 k-points): 62 s on 16 vCPUs (Intel Xeon).", "r²SCAN single point with independent-particle optics (18 atoms, 4×4×4 k-mesh, 149 bands, k·p interpolation between the k-points): 85 s on 4 vCPUs (Intel Xeon).", "r²SCAN single point with independent-particle optics (18 atoms, 4×4×4 k-mesh, 1 k-point for the optics, 50 empty bands): 24 s on 4 vCPUs (Intel Xeon).", "Together these used 24 vCPU-minutes."]}}